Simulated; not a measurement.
{"formula": "MgZrSe2", "space_group": "P6_3/mmc", "property": "dielectric response", "method": {"name": "r²SCAN perturbation theory, at 0 K", "program": "dft", "known_error": "In our tests against measurements, in r²SCAN, electronic permittivities over 5, in transition metals' compounds, were typically 16% too high (12 crystals), and static ones under 20 in those compounds were 13% off (10, mostly measured at room temperature)."}, "notes": ["In our tests on crystals that have gaps under 1.5 eV and no Pb or Bi, the electronic permittivity was up to 40% off.", "The indices and the reflectance, at normal incidence, hold well below the gap and above the vibrations, and the polarisability is by Clausius and Mossotti's relation. A single permittivity is a mean over directions, and the single index and the reflectance follow from the mean electronic permittivity. The principal indices are listed lowest first, and the birefringence is their spread.", "Tensors have x along a and y in the plane of a and b, and a Born tensor is that of the atom at its site's listed position, with a row for each direction of the field.", "The listed frequencies are harmonic, at Γ and transverse, with each degenerate set given once. Stability away from Γ wasn't calculated."], "caution": "Some of these results are doubtful; see the notes after them.", "values": {"static_permittivity": 17.6, "electronic_permittivity": 14.1, "ionic_permittivity": 3.54, "refractive_index": 3.76, "principal_refractive_indices": [3.002, 4.081, 4.081], "birefringence": 1.079, "reflectance_below_the_gap": 0.336, "electronic_polarisability_Å3_per_formula_unit": 15.7, "static_permittivity_tensor": [[19.7, 0, 0], [0, 19.7, 0], [0, 0, 13.5]], "electronic_permittivity_tensor": [[16.7, 0, 0], [0, 16.7, 0], [0, 0, 9.01]], "born_charges_e": [{"site": "Mg", "mean": 2.56, "tensor": [[2.15, 0, 0], [0, 2.15, 0], [0, 0, 3.38]]}, {"site": "Zr", "mean": 0.12, "tensor": [[-0.02, 0, 0], [0, -0.02, 0], [0, 0, 0.42]]}, {"site": "Se", "mean": -1.34, "tensor": [[-1.06, 0, 0], [0, -1.06, 0], [0, 0, -1.9]]}], "infrared_active_frequencies_cm-1": [179, 219, 238, 290], "permittivity_that_each_adds": [1.1, 0.33, 0.94, 1.17], "other_optical_frequencies_cm-1": [67, 109, 109, 155, 156, 199, 218, 221, 236, 345], "highest_polar_longitudinal_frequency_cm-1": 346}, "structure": {"cell": {"a": 3.738, "c": 13.397}, "sites": [["Mg", "2a", 0, 0, 0], ["Zr", "2b", 0, 0, 0.25], ["Se", "4f", "1/3", "2/3", 0.1203]], "relaxed_in": "r²SCAN", "starting_structure": "a calculated one from the Open Quantum Materials Database"}, "ground_state": {"method": "r²SCAN", "program": "dft", "energy_above_hull_meV_per_atom": 82, "magnetic_order": "none"}, "notes_on_the_results": {"notes": ["The k-mesh may be coarse for the vibrations. It wasn't refined further, since a small error in their forces would change the static permittivity by under 4%.", "The least direct gap is only 1.07 eV in r²SCAN, whose gaps are usually too narrow, so the electronic permittivity and the figures that grow with it may be too large. In our tests r²SCAN's ε∞ was 7% above measurement in GaAs, but 29% in Cu₂O, whose band edge has d states.", "Of the 3.54 that the ions add to the mean permittivity, 1.17 comes from the vibration at 290 cm⁻¹ (kinetic energy 90% Mg), 1.10 from that at 179 cm⁻¹ (56% Mg and 41% Zr) and 0.94 from that at 238 cm⁻¹ (39% Se, 35% Mg and 26% Zr). The polar vibrations' mean frequency, weighted by what each adds and taken over inverse squares, is 222 cm⁻¹.", "The lowest optical vibration's kinetic energy is 52% Se and 48% Zr, and the highest one's 88% Mg and 12% Se.", "The structure's symmetry forbids piezoelectricity.", "The remaining notes are on the crystal's structure and ground state.", "At its size, the gap in r²SCAN is typically 20 to 40% too narrow, by our tests, and can be under half the real one."]}, "run_times": {"this_property": ["r²SCAN DFPT Γ-point phonons, permittivity and Born charges with their ground state (8 atoms, 243 k-points, further k-points of its own for the field's response): 1.7 min on 16 vCPUs (Intel Xeon)."]}}